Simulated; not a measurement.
{"formula": "Ti8FeCo2", "space_group": "C2/m", "property": "electric field gradients and quadrupole couplings", "method": {"name": "r²SCAN", "program": "dft", "known_error": "In our tests on 74 crystals, 83 quadrupole couplings of various elements lay typically 10% from the measured ones, and within 25% four times in five, though small ones can be far off."}, "notes": ["The gradients are for atoms at rest. Vzz is the tensor's principal value of largest size. A coupling is the size of eQVzz/h, for the isotope's tabulated quadrupole moment Q (Stone, IAEA, INDC(NDS)-0833, 2021). A site's number counts its element's sites in the structure's order.", "The remaining notes are on the crystal's structure and ground state.", "r²SCAN puts the magnetic metals Cr, Fe and Co too low in energy beside many of their compounds, so one that has been made can seem unstable, most of all where that element is among its competing phases."], "caution": "Some of these results are doubtful; see the notes after them.", "structure": {"cell": {"a": 14.026, "b": 4.337, "c": 5.521, "beta": 100.25}, "sites": [["Ti", "4i", 0.0896, 0, 0.4451], ["Ti", "4i", 0.1671, 0, 0.9603], ["Ti", "4i", 0.3137, 0, 0.6849], ["Ti", "4i", 0.4652, 0, 0.2472], ["Fe", "2a", 0, 0, 0], ["Co", "4i", 0.2923, 0, 0.2714]], "relaxed_in": "r²SCAN", "starting_structure": "a calculated one from the Alexandria database"}, "values": {"sites": {"Ti1": {"Vzz_1e21_V_per_m2": -1.96, "asymmetry": 0.4, "isotope": "49Ti", "quadrupole_coupling_size_MHz": 11.7, "highest_NQR_line_MHz": 2.47}, "Ti2": {"Vzz_1e21_V_per_m2": -1.72, "asymmetry": 0.48, "isotope": "49Ti", "quadrupole_coupling_size_MHz": 10.3, "highest_NQR_line_MHz": 2.15}, "Ti3": {"Vzz_1e21_V_per_m2": -0.8, "asymmetry": 0.39, "isotope": "49Ti", "quadrupole_coupling_size_MHz": 4.76, "highest_NQR_line_MHz": 1.0}, "Ti4": {"Vzz_1e21_V_per_m2": 1.38, "asymmetry": 0.19, "isotope": "49Ti", "quadrupole_coupling_size_MHz": 8.24, "highest_NQR_line_MHz": 1.76}, "Fe": {"Vzz_1e21_V_per_m2": 3.69, "asymmetry": 0.15}, "Co": {"Vzz_1e21_V_per_m2": 6.07, "asymmetry": 0.28, "Vzz_axis": "at 21° to its shortest bond (to Ti)", "isotope": "59Co", "quadrupole_coupling_size_MHz": 61.7, "highest_NQR_line_MHz": 13.1}}}, "ground_state": {"method": "r²SCAN", "program": "dft", "energy_above_hull_meV_per_atom": 80, "magnetic_order": "none"}, "notes_on_the_results": {"notes": ["By Löwdin's projections, Co's d orbitals hold 7.91 electrons, and dxy + dx²−y² − (dxz + dyz)/2 − dz² is −0.04, with z along the axis of Vzz. These counts move charge from anions to cations, so they compare only between sites with like neighbours, and to about 0.03 electron. A positive imbalance makes Vzz more positive, but uneven p orbitals, which aren't counted, often outweigh it.", "At Ti1, Ti2, Ti3, Ti4 and Fe, a coarser mesh of k-points may change the gradient by up to a quarter, or by 0.04 × 10²¹ V/m² where it is small."]}, "run_times": {"this_property": ["r²SCAN single point with electric field gradients, 2 runs (11 atoms): 23 s (576 k-points) and 32 s (1,200 k-points) on 16 vCPUs (AMD EPYC).", "r²SCAN single point (11 atoms, 576 k-points): 30 s on 16 vCPUs (AMD EPYC).", "Together these used 23 vCPU-minutes."]}}